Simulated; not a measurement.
{"formula": "LaCu4Ga6", "space_group": "P-6m2", "property": "orbital make-up of the electronic states", "method": {"name": "r²SCAN, with Löwdin's projections of the states", "program": "our DFT code", "known_error": "In our tests on 61 crystals, our DFT code and VASP agreed within 0.05 eV on a centre and 1 point on a share nine times in ten, but another choice of orbitals often changes a share by 10 to 60% of itself, and typically moves a centre by 0.1 eV, or by 0.3 for an early metal's d and 0.7 for a metal's p."}, "notes": ["Our DFT code projects the states on free atoms' orbitals, made orthogonal by Löwdin's method, and our own script averages over energy, so counts and shares are approximate.", "A shell's centre is the mean energy of the middle 80% of its filled states, over all its element's atoms, and its marks are the means around their 10% and 90% points. Its count includes its share of the bonds, so a formally empty shell has one too.", "Energies are from the Fermi level, and states are counted down to −12 eV, or −17 for La 5d, Ga 4s and Ga 4p. A shell may have gaps between its marks, so its centre is a mean and needn't be a level. Weight in a distant band can pull a mark far out, and the centre too.", "Densities of states are of both spins, and are converged to about 5%, except beside narrow peaks and in dips. Those at the Fermi level are averaged over about 0.1 eV, so beside a steep edge they take in its tail.", "The rest of the states lies in shells that aren't named, such as most elements' outer s, or in no orbital, as between the atoms. Most metals' empty p shells aren't projected on, so their neighbours' counts and shares take in part of that weight.", "The d shell of La is wide enough to take in part of the neighbours' states, so its weight in the filled states and at the Fermi level can be too high.", "The f shell of La is empty in the free atom, so its count is mixed in from other states, and its weight in the filled states and at the Fermi level depends much on the projection."], "values": {"filled_shells": {"La 5d": {"electrons_per_atom": 2.3, "centre_eV": -2.85, "lower_mark_eV": -7.1, "upper_mark_eV": -0.5}, "La 4f": {"electrons_per_atom": 0.2, "centre_eV": -1.55, "lower_mark_eV": -4.7, "upper_mark_eV": -0.1}, "Cu 3d": {"electrons_per_atom": 9.7, "centre_eV": -3.8, "lower_mark_eV": -4.8, "upper_mark_eV": -2.8}, "Ga 4s": {"electrons_per_atom": 1.2, "centre_eV": -6.53, "lower_mark_eV": -10.3, "upper_mark_eV": -1.7}, "Ga 4p": {"electrons_per_atom": 2.2, "centre_eV": -4.01, "lower_mark_eV": -8.7, "upper_mark_eV": -0.9}}, "states_at_the_fermi_level_per_eV_per_atom": 0.33, "mean_states_per_eV_per_atom_in_ranges_from_the_fermi_level": {"−1.5 to 0 eV": 0.3, "−0.3 to 0 eV": 0.3, "0 to 0.3 eV": 0.33, "0 to 1.5 eV": 0.33}, "shares_at_the_fermi_level_percent": {"Ga 4p": 44, "Ga 4s": 18, "La 5d": 12, "Cu 3d": 10, "La 4f": 6, "the rest": 11}, "states_at_the_fermi_level_per_eV_per_atom_of_its_element": {"La 5d": 0.44, "La 4f": 0.2, "Cu 3d": 0.093, "Ga 4s": 0.11, "Ga 4p": 0.26}}, "structure": {"cell": {"a": 7.061, "c": 4.077}, "sites": [["La", "1a", 0, 0, 0], ["Cu", "1c", "1/3", "2/3", 0], ["Cu", "3k", 0.7886, 0.2114, 0.5], ["Ga", "3j", 0.536, 0.464, 0], ["Ga", "3k", 0.2003, 0.7997, 0.5]], "relaxed_in": "r²SCAN", "starting_structure": "a calculated one from the Alexandria database"}, "ground_state": {"method": "r²SCAN", "program": "our DFT code", "energy_above_hull_meV_per_atom": 55, "magnetic_order": "none"}, "notes_on_the_results": {"notes": ["Within 1.5 eV of the Fermi level the density of states, per eV and atom and averaged over about 0.1 eV, is highest (0.52) at the upper end of that range. Within 1.5 eV of the Fermi level it is lowest (0.23) at +0.80 eV."]}, "run_times": {"this_property": ["Our DFT code, r²SCAN single point with density of states (11 atoms, 324 k-points, 1,936-point k-mesh for the density of states): 32 s on 16 vCPUs (AMD EPYC)."]}}